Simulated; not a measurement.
{"material": "amorphous Hf₀.₅Zr₀.₅O₁.₂₂N₀.₅₂ on GaN", "family": "amorphous insulators on GaN and silicon carbide", "design": {"channel": "GaN", "host": "Hf", "guest": "Zr", "share": 0.5, "nitrogen": 0.3}, "what": "one periodic stack of amorphous Hf₀.₅Zr₀.₅O₁.₂₂N₀.₅₂ and GaN(0001), with two interfaces", "formula": "Ga120Hf20Zr20H18N144O53", "method": "Quenched from the melt with the learned potential PET-MAD, and partly relaxed in r²SCAN with the channel's inner planes held. The barriers use this stack's line-up, HSE06 edges for the channel, and dielectric-dependent PBE0 edges for the vibrating glass. The channel is two mirrored halves, whose backs are capped with hydrogen and face each other across a gap.", "check_against_measurements": {"summary": "Barriers for holes were compared with 18 photoemission values from three groups, mostly of simple oxides on GaN. A change of insulator within one group's values was 0.63 eV off, against 1.03 eV for predicting no change, but among the metal oxides alone it was hardly better than predicting no change. Barriers for electrons failed the same check (1.6 eV off, no better than no change), and oxynitrides, the interface's own dipole and the other properties are unchecked.", "properties": {"barrier for holes": {"bar": "missed, with an error in a change of 0.63 eV, where 0.5 was allowed and predicting no change gives 1.03", "least_change_taken_as_resolved": "0.65 eV"}}, "failed": {"barrier for electrons": "an error in a change of 1.63 eV, against a bar of 0.50 and 1.60 for predicting no change"}}, "known_limit": "Against 12 measured cases on GaN and SiC, ten of this method's conduction edges were within about 0.8 eV, as often high as low. MgO's was about 3 eV too low, and that of an oxide of Al and Ti 1.5 eV too high. So a change in the barrier for electrons between insulators was no better than predicting none.", "caveats": ["By our own rule, a cell is partly crystallised if its cations' strongest Bragg peak is over half a perfect crystal's. Glassy ones have 0.15 to 0.4 of it, and some lie between.", "The hybrid's gaps of these glasses can miss those of real films by about 2 eV either way. Silica's is 9.9 eV against a measured 8.9 (Afanas'ev and Stesmans, 2000), and MgO's barriers on GaN are 2.3 eV for holes and 0.1 for electrons, against a measured 1.2 and 2.8 (Supardan and colleagues, 2019)."], "against_photoemission": "This very pair wasn't compared. In the check's HfO₂ on GaN, the barrier for holes is 0.31 eV above the median of 2 series of measurements (whose values span 1.3 eV). In the check's ZrO₂ on GaN, the insulator's conduction edge over the channel's valence edge is 0.32 eV below one group's measured value, and the barrier for holes is 0.75 eV above one group's measured value. Nitrogen moves the valence edge, and this design may miss by another amount.", "quench_ps": 13.8, "partly_crystallised": false, "strongest_bragg_peak_of_the_cations": 0.407, "barriers_ev": {"electrons": 0.61, "holes": 0.314}, "r2scan_gap_at_one_k_point_ev": 2.156, "largest_force_left_ev_angstrom": 0.085, "structure_from_learned_potential": {"lattice_angstrom": [[9.567, 5.524, 0.0], [-9.567, 5.524, 0.0], [0.0, 0.0, 44.712]], "sites_fractional": [["Ga", 0.0078, 0.508, 0.6262], ["Ga", 0.174, 0.8367, 0.6258], ["Ga", 0.0078, 0.0069, 0.6255], ["Ga", 0.1753, 0.3412, 0.6284], ["Ga", 0.3425, 0.6713, 0.6279], ["Ga", 0.3384, 0.1665, 0.6285], ["Ga", 0.5032, 0.4995, 0.6285], ["Ga", 0.671, 0.8373, 0.6279], ["Ga", 0.5024, 0.004, 0.6259], ["Ga", 0.6764, 0.3411, 0.6289], ["Ga", 0.8375, 0.6752, 0.6298], ["Ga", 0.8363, 0.1665, 0.627], ["N", 0.1754, 0.6704, 0.6127], ["N", 0.3369, 0.0031, 0.6122], ["N", 0.1749, 0.1741, 0.6135], ["N", 0.339, 0.5031, 0.6129], ["N", 0.5066, 0.8389, 0.613], ["N", 0.5052, 0.332, 0.614], ["N", 0.6699, 0.6701, 0.6141], ["N", 0.8382, 0.0026, 0.6127], ["N", 0.6717, 0.172, 0.6136], ["N", 0.8403, 0.5096, 0.6135], ["N", 0.0053, 0.8373, 0.6135], ["N", 0.0047, 0.3365, 0.6145], ["Ga", 0.1682, 0.667, 0.5691], ["Ga", 0.3336, 0.0008, 0.5689], ["Ga", 0.1685, 0.1684, 0.5696], ["Ga", 0.3344, 0.5004, 0.5696], ["Ga", 0.5007, 0.8336, 0.5694], ["Ga", 0.5007, 0.3329, 0.5701], ["Ga", 0.6672, 0.667, 0.5701], ["Ga", 0.8332, 1.0, 0.5691], ["Ga", 0.6674, 0.1681, 0.5696], ["Ga", 0.8338, 0.5015, 0.5698], ["Ga", 0.9999, 0.8331, 0.5695], ["Ga", 0.0011, 0.3337, 0.5698], ["N", 0.0, 0.5, 0.5551], ["N", 0.1667, 0.8333, 0.5551], ["N", 0.0, 0.0, 0.5551], ["N", 0.1667, 0.3333, 0.5551], ["N", 0.3333, 0.6667, 0.5551], ["N", 0.3333, 0.1667, 0.5551], ["N", 0.5, 0.5, 0.5551], ["N", 0.6667, 0.8333, 0.5551], ["N", 0.5, 0.0, 0.5551], ["N", 0.6667, 0.3333, 0.5551], ["N", 0.8333, 0.6667, 0.5551], ["N", 0.8333, 0.1667, 0.5551], ["Ga", 0.0, 0.5, 0.5113], ["Ga", 0.1667, 0.8333, 0.5113], ["Ga", 0.0, 0.0, 0.5113], ["Ga", 0.1667, 0.3333, 0.5113], ["Ga", 0.3333, 0.6667, 0.5113], ["Ga", 0.3333, 0.1667, 0.5113], ["Ga", 0.5, 0.5, 0.5113], ["Ga", 0.6667, 0.8333, 0.5113], ["Ga", 0.5, 0.0, 0.5113], ["Ga", 0.6667, 0.3333, 0.5113], ["Ga", 0.8333, 0.6667, 0.5113], ["Ga", 0.8333, 0.1667, 0.5113], ["N", 0.1667, 0.6667, 0.497], ["N", 0.3333, 1.0, 0.497], ["N", 0.1667, 0.1667, 0.497], ["N", 0.3333, 0.5, 0.497], ["N", 0.5, 0.8333, 0.497], ["N", 0.5, 0.3333, 0.497], ["N", 0.6667, 0.6667, 0.497], ["N", 0.8333, 1.0, 0.497], ["N", 0.6667, 0.1667, 0.497], ["N", 0.8333, 0.5, 0.497], ["N", 0.0, 0.8333, 0.497], ["N", 1.0, 0.3333, 0.497], ["Ga", 0.1667, 0.6667, 0.4533], ["Ga", 0.3333, 1.0, 0.4533], ["Ga", 0.1667, 0.1667, 0.4533], ["Ga", 0.3333, 0.5, 0.4533], ["Ga", 0.5, 0.8333, 0.4533], ["Ga", 0.5, 0.3333, 0.4533], ["Ga", 0.6667, 0.6667, 0.4533], ["Ga", 0.8333, 1.0, 0.4533], ["Ga", 0.6667, 0.1667, 0.4533], ["Ga", 0.8333, 0.5, 0.4533], ["Ga", 0.0, 0.8333, 0.4533], ["Ga", 1.0, 0.3333, 0.4533], ["N", 0.0, 0.5, 0.4389], ["N", 0.1667, 0.8333, 0.4389], ["N", 0.0, 0.0, 0.4389], ["N", 0.1667, 0.3333, 0.4389], ["N", 0.3333, 0.6667, 0.4389], ["N", 0.3333, 0.1667, 0.4389], ["N", 0.5, 0.5, 0.4389], ["N", 0.6667, 0.8333, 0.4389], ["N", 0.5, 0.0, 0.4389], ["N", 0.6667, 0.3333, 0.4389], ["N", 0.8333, 0.6667, 0.4389], ["N", 0.8333, 0.1667, 0.4389], ["Ga", 0.0, 0.5, 0.3952], ["Ga", 0.1667, 0.8333, 0.3952], ["Ga", 0.0, 0.0, 0.3952], ["Ga", 0.1667, 0.3333, 0.3952], ["Ga", 0.3333, 0.6667, 0.3952], ["Ga", 0.3333, 0.1667, 0.3952], ["Ga", 0.5, 0.5, 0.3952], ["Ga", 0.6667, 0.8333, 0.3952], ["Ga", 0.5, 0.0, 0.3952], ["Ga", 0.6667, 0.3333, 0.3952], ["Ga", 0.8333, 0.6667, 0.3952], ["Ga", 0.8333, 0.1667, 0.3952], ["N", 0.1667, 0.6667, 0.3809], ["N", 0.3333, 1.0, 0.3809], ["N", 0.1667, 0.1667, 0.3809], ["N", 0.3333, 0.5, 0.3809], ["N", 0.5, 0.8333, 0.3809], ["N", 0.5, 0.3333, 0.3809], ["N", 0.6667, 0.6667, 0.3809], ["N", 0.8333, 1.0, 0.3809], ["N", 0.6667, 0.1667, 0.3809], ["N", 0.8333, 0.5, 0.3809], ["N", 0.0, 0.8333, 0.3809], ["N", 1.0, 0.3333, 0.3809], ["H", 0.3333, 1.0, 0.358], ["H", 0.1667, 0.1667, 0.358], ["H", 0.3333, 0.5, 0.358], ["H", 0.5, 0.8333, 0.358], ["H", 0.6667, 0.6667, 0.358], ["H", 0.6667, 0.1667, 0.358], ["H", 0.8333, 0.5, 0.358], ["H", 0.0, 0.8333, 0.358], ["H", 1.0, 0.3333, 0.358], ["Ga", 0.9936, 0.5011, 0.9999], ["Ga", 0.1642, 0.8361, 0.0014], ["Ga", 0.9971, 0.0008, 0.003], ["Ga", 0.1583, 0.3323, 0.9976], ["Ga", 0.3259, 0.6644, 0.0028], ["Ga", 0.3299, 0.1696, 0.0001], ["Ga", 0.4958, 0.5015, 0.9999], ["Ga", 0.6595, 0.8332, 0.0014], ["Ga", 0.4984, 0.0075, 0.0024], ["Ga", 0.6674, 0.3415, 0.9955], ["Ga", 0.8301, 0.6691, 1.0], ["Ga", 0.8286, 0.166, 0.0005], ["N", 0.1599, 0.6667, 0.0147], ["N", 0.3298, 0.004, 0.0148], ["N", 0.1647, 0.1706, 0.0141], ["N", 0.3262, 0.4958, 0.0141], ["N", 0.4928, 0.8353, 0.0149], ["N", 0.4979, 0.3348, 0.013], ["N", 0.6608, 0.6666, 0.0147], ["N", 0.8282, 0.0001, 0.0151], ["N", 0.6665, 0.1751, 0.014], ["N", 0.8303, 0.5023, 0.0141], ["N", 0.9988, 0.8348, 0.0154], ["N", 0.9955, 0.335, 0.0135], ["Ga", 0.1651, 0.6663, 0.0585], ["Ga", 0.3328, 0.0007, 0.0585], ["Ga", 0.1674, 0.1682, 0.058], ["Ga", 0.3324, 0.4983, 0.058], ["Ga", 0.4994, 0.8336, 0.0587], ["Ga", 0.5009, 0.3338, 0.0572], ["Ga", 0.666, 0.6663, 0.0582], ["Ga", 0.8327, 0.0003, 0.0586], ["Ga", 0.6674, 0.1693, 0.0578], ["Ga", 0.8324, 0.4997, 0.0576], ["Ga", 0.9997, 0.833, 0.0586], ["Ga", 0.9999, 0.3338, 0.0576], ["N", 0.0, 0.5, 0.0724], ["N", 0.1667, 0.8333, 0.0724], ["N", 0.0, 0.0, 0.0724], ["N", 0.1667, 0.3333, 0.0724], ["N", 0.3333, 0.6667, 0.0724], ["N", 0.3333, 0.1667, 0.0724], ["N", 0.5, 0.5, 0.0724], ["N", 0.6667, 0.8333, 0.0724], ["N", 0.5, 0.0, 0.0724], ["N", 0.6667, 0.3333, 0.0724], ["N", 0.8333, 0.6667, 0.0724], ["N", 0.8333, 0.1667, 0.0724], ["Ga", 0.0, 0.5, 0.1162], ["Ga", 0.1667, 0.8333, 0.1162], ["Ga", 0.0, 0.0, 0.1162], ["Ga", 0.1667, 0.3333, 0.1162], ["Ga", 0.3333, 0.6667, 0.1162], ["Ga", 0.3333, 0.1667, 0.1162], ["Ga", 0.5, 0.5, 0.1162], ["Ga", 0.6667, 0.8333, 0.1162], ["Ga", 0.5, 0.0, 0.1162], ["Ga", 0.6667, 0.3333, 0.1162], ["Ga", 0.8333, 0.6667, 0.1162], ["Ga", 0.8333, 0.1667, 0.1162], ["N", 0.1667, 0.6667, 0.1305], ["N", 0.3333, 1.0, 0.1305], ["N", 0.1667, 0.1667, 0.1305], ["N", 0.3333, 0.5, 0.1305], ["N", 0.5, 0.8333, 0.1305], ["N", 0.5, 0.3333, 0.1305], ["N", 0.6667, 0.6667, 0.1305], ["N", 0.8333, 1.0, 0.1305], ["N", 0.6667, 0.1667, 0.1305], ["N", 0.8333, 0.5, 0.1305], ["N", 0.0, 0.8333, 0.1305], ["N", 1.0, 0.3333, 0.1305], ["Ga", 0.1667, 0.6667, 0.1743], ["Ga", 0.3333, 1.0, 0.1743], ["Ga", 0.1667, 0.1667, 0.1743], ["Ga", 0.3333, 0.5, 0.1743], ["Ga", 0.5, 0.8333, 0.1743], ["Ga", 0.5, 0.3333, 0.1743], ["Ga", 0.6667, 0.6667, 0.1743], ["Ga", 0.8333, 1.0, 0.1743], ["Ga", 0.6667, 0.1667, 0.1743], ["Ga", 0.8333, 0.5, 0.1743], ["Ga", 0.0, 0.8333, 0.1743], ["Ga", 1.0, 0.3333, 0.1743], ["N", 0.0, 0.5, 0.1886], ["N", 0.1667, 0.8333, 0.1886], ["N", 0.0, 0.0, 0.1886], ["N", 0.1667, 0.3333, 0.1886], ["N", 0.3333, 0.6667, 0.1886], ["N", 0.3333, 0.1667, 0.1886], ["N", 0.5, 0.5, 0.1886], ["N", 0.6667, 0.8333, 0.1886], ["N", 0.5, 0.0, 0.1886], ["N", 0.6667, 0.3333, 0.1886], ["N", 0.8333, 0.6667, 0.1886], ["N", 0.8333, 0.1667, 0.1886], ["Ga", 0.0, 0.5, 0.2323], ["Ga", 0.1667, 0.8333, 0.2323], ["Ga", 0.0, 0.0, 0.2323], ["Ga", 0.1667, 0.3333, 0.2323], ["Ga", 0.3333, 0.6667, 0.2323], ["Ga", 0.3333, 0.1667, 0.2323], ["Ga", 0.5, 0.5, 0.2323], ["Ga", 0.6667, 0.8333, 0.2323], ["Ga", 0.5, 0.0, 0.2323], ["Ga", 0.6667, 0.3333, 0.2323], ["Ga", 0.8333, 0.6667, 0.2323], ["Ga", 0.8333, 0.1667, 0.2323], ["N", 0.1667, 0.6667, 0.2467], ["N", 0.3333, 1.0, 0.2467], ["N", 0.1667, 0.1667, 0.2467], ["N", 0.3333, 0.5, 0.2467], ["N", 0.5, 0.8333, 0.2467], ["N", 0.5, 0.3333, 0.2467], ["N", 0.6667, 0.6667, 0.2467], ["N", 0.8333, 1.0, 0.2467], ["N", 0.6667, 0.1667, 0.2467], ["N", 0.8333, 0.5, 0.2467], ["N", 0.0, 0.8333, 0.2467], ["N", 1.0, 0.3333, 0.2467], ["H", 0.3333, 1.0, 0.2695], ["H", 0.1667, 0.1667, 0.2695], ["H", 0.3333, 0.5, 0.2695], ["H", 0.5, 0.8333, 0.2695], ["H", 0.6667, 0.6667, 0.2695], ["H", 0.6667, 0.1667, 0.2695], ["H", 0.8333, 0.5, 0.2695], ["H", 0.0, 0.8333, 0.2695], ["H", 1.0, 0.3333, 0.2695], ["O", 0.1974, 0.8422, 0.9599], ["Hf", 0.5005, 0.3531, 0.9323], ["Zr", 0.1289, 0.1503, 0.9299], ["O", 0.4881, 0.9974, 0.6675], ["Zr", 0.464, 0.6647, 0.9357], ["O", 0.4741, 0.5014, 0.9573], ["O", 0.3229, 0.1669, 0.9566], ["Hf", 0.1975, 0.2832, 0.8098], ["O", 0.6949, 0.8725, 0.6697], ["O", 0.6959, 0.1898, 0.713], ["O", 0.1154, 0.3, 0.9564], ["O", 0.2566, 0.5682, 0.7267], ["Hf", 0.2215, 0.4109, 0.8775], ["N", 0.6691, 0.8737, 0.8999], ["Zr", 0.9393, 0.3171, 0.9285], ["N", 0.6631, 0.6024, 0.8341], ["O", 0.3842, 0.9226, 0.7936], ["Hf", 0.3116, 0.1509, 0.8714], ["O", 0.3375, 0.4546, 0.8392], ["O", 0.0195, 0.5207, 0.6687], ["O", 0.0588, 0.8366, 0.7878], ["N", 0.8377, 0.6924, 0.959], ["Hf", 0.7289, 0.2994, 0.7504], ["Zr", 0.6436, 0.681, 0.8746], ["O", 0.4947, 0.2438, 0.8436], ["N", 0.4653, 0.9303, 0.7252], ["Zr", 0.0124, 0.6826, 0.6923], ["Hf", 0.5355, 0.9255, 0.7651], ["O", 0.7201, 0.3757, 0.6699], ["O", 0.305, 0.1044, 0.7281], ["N", 0.198, 0.0069, 0.9039], ["Hf", 0.6314, 0.9939, 0.9345], ["O", 0.7125, 0.1141, 0.772], ["O", 0.5374, 0.7514, 0.8426], ["O", 0.8541, 0.4099, 0.8996], ["O", 0.5766, 0.6075, 0.7235], ["Zr", 0.9547, 0.6398, 0.7602], ["O", 0.5433, 0.7506, 0.7777], ["O", 0.3058, 0.347, 0.7237], ["N", 0.7342, 0.9328, 0.7293], ["N", 0.8474, 0.7003, 0.6736], ["Hf", 0.8167, 0.5561, 0.9262], ["N", 0.8644, 0.8838, 0.8539], ["N", 0.0348, 0.691, 0.9046], ["O", 0.788, 0.147, 0.8475], ["N", 0.0141, 0.2407, 0.7913], ["O", 0.2851, 0.4613, 0.7839], ["Hf", 0.1208, 0.9741, 0.7509], ["Hf", 0.0097, 0.5485, 0.8689], ["O", 0.1949, 0.3479, 0.671], ["Hf", 0.8992, 0.1117, 0.754], ["O", 0.4839, 0.1836, 0.9042], ["N", 0.7782, 0.6253, 0.7809], ["Hf", 0.0205, 0.8483, 0.8799], ["Zr", 0.3808, 0.5394, 0.696], ["O", 0.3008, 0.6334, 0.9615], ["O", 0.5193, 0.0139, 0.8621], ["O", 0.5019, 0.4375, 0.7899], ["Zr", 0.666, 0.505, 0.6942], ["Zr", 0.1891, 0.1841, 0.6934], ["O", 0.3037, 0.2996, 0.9042], ["Hf", 0.7105, 0.7525, 0.7535], ["Hf", 0.1347, 0.4674, 0.7586], ["N", 0.262, 0.1571, 0.7854], ["Zr", 0.8873, 0.343, 0.6925], ["N", 0.9565, 0.3064, 0.7346], ["Hf", 0.3403, 0.0, 0.9326], ["Hf", 0.168, 0.6718, 0.9334], ["O", 0.8456, 0.4214, 0.7865], ["Hf", 0.6362, 0.9988, 0.6949], ["Zr", 0.8643, 0.8936, 0.695], ["O", 0.5933, 0.3592, 0.7308], ["O", 0.3106, 0.1258, 0.6703], ["Zr", 0.4156, 0.3085, 0.7531], ["N", 0.5074, 0.4814, 0.67], ["N", 0.9881, 0.7013, 0.8427], ["O", 0.24, 0.708, 0.8535], ["O", 0.9624, 0.99, 0.9069], ["N", 0.0317, 0.0671, 0.7267], ["N", 0.3921, 0.8422, 0.9181], ["Zr", 0.655, 0.2141, 0.8711], ["O", 0.8226, 0.7278, 0.9017], ["O", 0.6249, 0.4941, 0.9025], ["Zr", 0.8715, 0.787, 0.8151], ["O", 0.1141, 0.6189, 0.7821], ["O", 0.9949, 0.5048, 0.9563], ["O", 0.8852, 0.7788, 0.7313], ["O", 0.7472, 0.1511, 0.9051], ["N", 0.6705, 0.3811, 0.9541], ["O", 0.8233, 0.1608, 0.669], ["Zr", 0.9041, 0.3054, 0.8192], ["Zr", 0.3245, 0.9601, 0.6993], ["N", 0.8822, 0.5082, 0.7233], ["N", 0.2375, 0.9802, 0.841], ["O", 0.0172, 0.0285, 0.6674], ["O", 0.3728, 0.6684, 0.6679], ["O", 0.1754, 0.2074, 0.8534], ["N", 0.422, 0.6018, 0.893], ["O", 0.1331, 0.5067, 0.9052], ["O", 0.8133, 0.1551, 0.9584], ["O", 0.7797, 0.3863, 0.8431], ["O", 0.1837, 0.8253, 0.6674], ["Hf", 0.6794, 0.4499, 0.8092], ["O", 0.5669, 0.2481, 0.783], ["Zr", 0.4343, 0.8095, 0.8725], ["Zr", 0.4805, 0.5951, 0.811], ["Zr", 0.8415, 0.0312, 0.8764], ["N", 0.0625, 0.4119, 0.8472], ["O", 0.9954, 0.002, 0.9616], ["O", 0.0272, 0.2355, 0.9006], ["Zr", 0.3927, 0.1028, 0.8087], ["Hf", 0.1749, 0.7883, 0.8193], ["N", 0.647, 0.838, 0.9588], ["Hf", 0.8261, 0.8471, 0.9386], ["N", 0.1367, 0.8201, 0.7269], ["O", 0.5094, 0.0411, 0.961], ["O", 0.856, 0.9157, 0.7829]]}, "structure_after_r2scan": {"lattice_angstrom": [[9.567, 5.524, 0.0], [-9.567, 5.524, 0.0], [0.0, 0.0, 44.712]], "sites_fractional": [["Ga", 0.0062, 0.5037, 0.6263], ["Ga", 0.1727, 0.833, 0.6259], ["Ga", 0.0065, 0.0031, 0.6255], ["Ga", 0.1746, 0.3371, 0.6285], ["Ga", 0.3417, 0.6673, 0.6281], ["Ga", 0.3374, 0.1629, 0.6284], ["Ga", 0.5027, 0.4959, 0.6285], ["Ga", 0.6705, 0.8343, 0.6276], ["Ga", 0.5016, 0.0003, 0.626], ["Ga", 0.6749, 0.3367, 0.6285], ["Ga", 0.8367, 0.671, 0.6297], ["Ga", 0.8358, 0.1635, 0.6267], ["N", 0.1746, 0.6667, 0.6128], ["N", 0.336, 0.9995, 0.6122], ["N", 0.1741, 0.1706, 0.6134], ["N", 0.3381, 0.4995, 0.6129], ["N", 0.5056, 0.8353, 0.613], ["N", 0.5042, 0.3285, 0.6137], ["N", 0.6694, 0.6672, 0.6139], ["N", 0.8378, 0.9998, 0.6124], ["N", 0.6707, 0.1682, 0.6134], ["N", 0.8395, 0.5058, 0.6133], ["N", 0.0048, 0.8343, 0.6133], ["N", 0.0045, 0.3334, 0.6142], ["Ga", 0.1682, 0.6666, 0.5694], ["Ga", 0.3337, 0.0006, 0.569], ["Ga", 0.1684, 0.1681, 0.5697], ["Ga", 0.3341, 0.5, 0.5698], ["Ga", 0.5007, 0.8332, 0.5695], ["Ga", 0.5005, 0.3326, 0.5701], ["Ga", 0.6671, 0.6666, 0.5702], ["Ga", 0.8333, 0.9997, 0.5691], ["Ga", 0.667, 0.1676, 0.5697], ["Ga", 0.8338, 0.5013, 0.5698], ["Ga", 0.9999, 0.8326, 0.5696], ["Ga", 0.0011, 0.3334, 0.5699], ["N", 0.0, 0.5, 0.5551], ["N", 0.1667, 0.8333, 0.5551], ["N", 0.0, 0.0, 0.5551], ["N", 0.1667, 0.3333, 0.5551], ["N", 0.3333, 0.6667, 0.5551], ["N", 0.3333, 0.1667, 0.5551], ["N", 0.5, 0.5, 0.5551], ["N", 0.6667, 0.8333, 0.5551], ["N", 0.5, 0.0, 0.5551], ["N", 0.6667, 0.3333, 0.5551], ["N", 0.8333, 0.6667, 0.5551], ["N", 0.8333, 0.1667, 0.5551], ["Ga", 0.0, 0.5, 0.5113], ["Ga", 0.1667, 0.8333, 0.5113], ["Ga", 0.0, 0.0, 0.5113], ["Ga", 0.1667, 0.3333, 0.5113], ["Ga", 0.3333, 0.6667, 0.5113], ["Ga", 0.3333, 0.1667, 0.5113], ["Ga", 0.5, 0.5, 0.5113], ["Ga", 0.6667, 0.8333, 0.5113], ["Ga", 0.5, 0.0, 0.5113], ["Ga", 0.6667, 0.3333, 0.5113], ["Ga", 0.8333, 0.6667, 0.5113], ["Ga", 0.8333, 0.1667, 0.5113], ["N", 0.1667, 0.6667, 0.497], ["N", 0.3333, 1.0, 0.497], ["N", 0.1667, 0.1667, 0.497], ["N", 0.3333, 0.5, 0.497], ["N", 0.5, 0.8333, 0.497], ["N", 0.5, 0.3333, 0.497], ["N", 0.6667, 0.6667, 0.497], ["N", 0.8333, 1.0, 0.497], ["N", 0.6667, 0.1667, 0.497], ["N", 0.8333, 0.5, 0.497], ["N", 0.0, 0.8333, 0.497], ["N", 1.0, 0.3333, 0.497], ["Ga", 0.1667, 0.6667, 0.4533], ["Ga", 0.3333, 1.0, 0.4533], ["Ga", 0.1667, 0.1667, 0.4533], ["Ga", 0.3333, 0.5, 0.4533], ["Ga", 0.5, 0.8333, 0.4533], ["Ga", 0.5, 0.3333, 0.4533], ["Ga", 0.6667, 0.6667, 0.4533], ["Ga", 0.8333, 1.0, 0.4533], ["Ga", 0.6667, 0.1667, 0.4533], ["Ga", 0.8333, 0.5, 0.4533], ["Ga", 0.0, 0.8333, 0.4533], ["Ga", 1.0, 0.3333, 0.4533], ["N", 0.0, 0.5, 0.4389], ["N", 0.1667, 0.8333, 0.4389], ["N", 0.0, 0.0, 0.4389], ["N", 0.1667, 0.3333, 0.4389], ["N", 0.3333, 0.6667, 0.4389], ["N", 0.3333, 0.1667, 0.4389], ["N", 0.5, 0.5, 0.4389], ["N", 0.6667, 0.8333, 0.4389], ["N", 0.5, 0.0, 0.4389], ["N", 0.6667, 0.3333, 0.4389], ["N", 0.8333, 0.6667, 0.4389], ["N", 0.8333, 0.1667, 0.4389], ["Ga", 0.0, 0.5, 0.3952], ["Ga", 0.1667, 0.8333, 0.3952], ["Ga", 0.0, 0.0, 0.3952], ["Ga", 0.1667, 0.3333, 0.3952], ["Ga", 0.3333, 0.6667, 0.3952], ["Ga", 0.3333, 0.1667, 0.3952], ["Ga", 0.5, 0.5, 0.3952], ["Ga", 0.6667, 0.8333, 0.3952], ["Ga", 0.5, 0.0, 0.3952], ["Ga", 0.6667, 0.3333, 0.3952], ["Ga", 0.8333, 0.6667, 0.3952], ["Ga", 0.8333, 0.1667, 0.3952], ["N", 0.1667, 0.6667, 0.3809], ["N", 0.3333, 1.0, 0.3809], ["N", 0.1667, 0.1667, 0.3809], ["N", 0.3333, 0.5, 0.3809], ["N", 0.5, 0.8333, 0.3809], ["N", 0.5, 0.3333, 0.3809], ["N", 0.6667, 0.6667, 0.3809], ["N", 0.8333, 1.0, 0.3809], ["N", 0.6667, 0.1667, 0.3809], ["N", 0.8333, 0.5, 0.3809], ["N", 0.0, 0.8333, 0.3809], ["N", 1.0, 0.3333, 0.3809], ["H", 0.3333, 1.0, 0.358], ["H", 0.1667, 0.1667, 0.358], ["H", 0.3333, 0.5, 0.358], ["H", 0.5, 0.8333, 0.358], ["H", 0.6667, 0.6667, 0.358], ["H", 0.6667, 0.1667, 0.358], ["H", 0.8333, 0.5, 0.358], ["H", 0.0, 0.8333, 0.358], ["H", 1.0, 0.3333, 0.358], ["Ga", 0.9919, 0.498, 0.9994], ["Ga", 0.1633, 0.8328, 0.0009], ["Ga", 0.9965, 0.9985, 0.0025], ["Ga", 0.1573, 0.3296, 0.997], ["Ga", 0.3248, 0.6612, 0.0024], ["Ga", 0.3287, 0.1665, 0.9997], ["Ga", 0.4947, 0.4985, 0.9998], ["Ga", 0.6591, 0.831, 0.001], ["Ga", 0.4978, 0.0052, 0.0021], ["Ga", 0.6659, 0.3381, 0.9954], ["Ga", 0.8295, 0.6667, 0.9999], ["Ga", 0.8275, 0.1634, 0.0003], ["N", 0.1588, 0.6635, 0.0145], ["N", 0.3288, 0.0013, 0.0146], ["N", 0.164, 0.1684, 0.0138], ["N", 0.3253, 0.4933, 0.0141], ["N", 0.4917, 0.8328, 0.0147], ["N", 0.4966, 0.3321, 0.0131], ["N", 0.6598, 0.6642, 0.0147], ["N", 0.8282, 0.9981, 0.0151], ["N", 0.6658, 0.1723, 0.0141], ["N", 0.8293, 0.4997, 0.0141], ["N", 0.9988, 0.833, 0.0152], ["N", 0.995, 0.3327, 0.0133], ["Ga", 0.1649, 0.666, 0.0582], ["Ga", 0.3326, 0.0006, 0.0583], ["Ga", 0.1671, 0.168, 0.0578], ["Ga", 0.3322, 0.498, 0.0578], ["Ga", 0.4992, 0.8335, 0.0584], ["Ga", 0.5005, 0.3334, 0.0571], ["Ga", 0.6659, 0.666, 0.0581], ["Ga", 0.8326, 0.0001, 0.0584], ["Ga", 0.6674, 0.1691, 0.0577], ["Ga", 0.8324, 0.4994, 0.0575], ["Ga", 0.9997, 0.8328, 0.0584], ["Ga", 1.0, 0.3336, 0.0574], ["N", 0.0, 0.5, 0.0724], ["N", 0.1667, 0.8333, 0.0724], ["N", 0.0, 0.0, 0.0724], ["N", 0.1667, 0.3333, 0.0724], ["N", 0.3333, 0.6667, 0.0724], ["N", 0.3333, 0.1667, 0.0724], ["N", 0.5, 0.5, 0.0724], ["N", 0.6667, 0.8333, 0.0724], ["N", 0.5, 0.0, 0.0724], ["N", 0.6667, 0.3333, 0.0724], ["N", 0.8333, 0.6667, 0.0724], ["N", 0.8333, 0.1667, 0.0724], ["Ga", 0.0, 0.5, 0.1162], ["Ga", 0.1667, 0.8333, 0.1162], ["Ga", 0.0, 0.0, 0.1162], ["Ga", 0.1667, 0.3333, 0.1162], ["Ga", 0.3333, 0.6667, 0.1162], ["Ga", 0.3333, 0.1667, 0.1162], ["Ga", 0.5, 0.5, 0.1162], ["Ga", 0.6667, 0.8333, 0.1162], ["Ga", 0.5, 0.0, 0.1162], ["Ga", 0.6667, 0.3333, 0.1162], ["Ga", 0.8333, 0.6667, 0.1162], ["Ga", 0.8333, 0.1667, 0.1162], ["N", 0.1667, 0.6667, 0.1305], ["N", 0.3333, 1.0, 0.1305], ["N", 0.1667, 0.1667, 0.1305], ["N", 0.3333, 0.5, 0.1305], ["N", 0.5, 0.8333, 0.1305], ["N", 0.5, 0.3333, 0.1305], ["N", 0.6667, 0.6667, 0.1305], ["N", 0.8333, 1.0, 0.1305], ["N", 0.6667, 0.1667, 0.1305], ["N", 0.8333, 0.5, 0.1305], ["N", 0.0, 0.8333, 0.1305], ["N", 1.0, 0.3333, 0.1305], ["Ga", 0.1667, 0.6667, 0.1743], ["Ga", 0.3333, 1.0, 0.1743], ["Ga", 0.1667, 0.1667, 0.1743], ["Ga", 0.3333, 0.5, 0.1743], ["Ga", 0.5, 0.8333, 0.1743], ["Ga", 0.5, 0.3333, 0.1743], ["Ga", 0.6667, 0.6667, 0.1743], ["Ga", 0.8333, 1.0, 0.1743], ["Ga", 0.6667, 0.1667, 0.1743], ["Ga", 0.8333, 0.5, 0.1743], ["Ga", 0.0, 0.8333, 0.1743], ["Ga", 1.0, 0.3333, 0.1743], ["N", 0.0, 0.5, 0.1886], ["N", 0.1667, 0.8333, 0.1886], ["N", 0.0, 0.0, 0.1886], ["N", 0.1667, 0.3333, 0.1886], ["N", 0.3333, 0.6667, 0.1886], ["N", 0.3333, 0.1667, 0.1886], ["N", 0.5, 0.5, 0.1886], ["N", 0.6667, 0.8333, 0.1886], ["N", 0.5, 0.0, 0.1886], ["N", 0.6667, 0.3333, 0.1886], ["N", 0.8333, 0.6667, 0.1886], ["N", 0.8333, 0.1667, 0.1886], ["Ga", 0.0, 0.5, 0.2323], ["Ga", 0.1667, 0.8333, 0.2323], ["Ga", 0.0, 0.0, 0.2323], ["Ga", 0.1667, 0.3333, 0.2323], ["Ga", 0.3333, 0.6667, 0.2323], ["Ga", 0.3333, 0.1667, 0.2323], ["Ga", 0.5, 0.5, 0.2323], ["Ga", 0.6667, 0.8333, 0.2323], ["Ga", 0.5, 0.0, 0.2323], ["Ga", 0.6667, 0.3333, 0.2323], ["Ga", 0.8333, 0.6667, 0.2323], ["Ga", 0.8333, 0.1667, 0.2323], ["N", 0.1667, 0.6667, 0.2467], ["N", 0.3333, 1.0, 0.2467], ["N", 0.1667, 0.1667, 0.2467], ["N", 0.3333, 0.5, 0.2467], ["N", 0.5, 0.8333, 0.2467], ["N", 0.5, 0.3333, 0.2467], ["N", 0.6667, 0.6667, 0.2467], ["N", 0.8333, 1.0, 0.2467], ["N", 0.6667, 0.1667, 0.2467], ["N", 0.8333, 0.5, 0.2467], ["N", 0.0, 0.8333, 0.2467], ["N", 1.0, 0.3333, 0.2467], ["H", 0.3333, 1.0, 0.2695], ["H", 0.1667, 0.1667, 0.2695], ["H", 0.3333, 0.5, 0.2695], ["H", 0.5, 0.8333, 0.2695], ["H", 0.6667, 0.6667, 0.2695], ["H", 0.6667, 0.1667, 0.2695], ["H", 0.8333, 0.5, 0.2695], ["H", 0.0, 0.8333, 0.2695], ["H", 1.0, 0.3333, 0.2695], ["O", 0.194, 0.8332, 0.9596], ["Hf", 0.4959, 0.3444, 0.9322], ["Zr", 0.1264, 0.14, 0.9291], ["O", 0.4865, 0.9897, 0.6673], ["Zr", 0.4606, 0.6577, 0.9357], ["O", 0.4717, 0.4944, 0.9574], ["O", 0.3198, 0.1595, 0.9565], ["Hf", 0.1962, 0.27, 0.8097], ["O", 0.6955, 0.8672, 0.6692], ["O", 0.6978, 0.1836, 0.7122], ["O", 0.1119, 0.291, 0.9561], ["O", 0.2492, 0.5541, 0.7261], ["Hf", 0.2194, 0.4013, 0.8774], ["N", 0.6635, 0.8591, 0.9003], ["Zr", 0.9383, 0.3072, 0.9282], ["N", 0.6613, 0.592, 0.8336], ["O", 0.3848, 0.9109, 0.7931], ["Hf", 0.3117, 0.1386, 0.8709], ["O", 0.3332, 0.4444, 0.8392], ["O", 0.0156, 0.512, 0.6684], ["O", 0.0574, 0.8229, 0.7874], ["N", 0.8358, 0.6851, 0.9589], ["Hf", 0.7247, 0.287, 0.7503], ["Zr", 0.6402, 0.6661, 0.8745], ["O", 0.4966, 0.2314, 0.8433], ["N", 0.4649, 0.9234, 0.7249], ["Zr", 0.0096, 0.6737, 0.6926], ["Hf", 0.5347, 0.9119, 0.7645], ["O", 0.7155, 0.3668, 0.6692], ["O", 0.2996, 0.0947, 0.7276], ["N", 0.195, 0.9979, 0.9038], ["Hf", 0.6281, 0.9864, 0.9346], ["O", 0.7093, 0.1011, 0.7713], ["O", 0.5328, 0.7374, 0.8428], ["O", 0.8481, 0.397, 0.8996], ["O", 0.5732, 0.5953, 0.7236], ["Zr", 0.9527, 0.6273, 0.7606], ["O", 0.5437, 0.7379, 0.7777], ["O", 0.3049, 0.3376, 0.7235], ["N", 0.7297, 0.9189, 0.7291], ["N", 0.8448, 0.6908, 0.6732], ["Hf", 0.8141, 0.5461, 0.9266], ["N", 0.8592, 0.8709, 0.8535], ["N", 0.0316, 0.6801, 0.9041], ["O", 0.7866, 0.1379, 0.8472], ["N", 0.0128, 0.2277, 0.7914], ["O", 0.2841, 0.4483, 0.7833], ["Hf", 0.1173, 0.964, 0.7514], ["Hf", 0.0023, 0.5353, 0.8685], ["O", 0.1927, 0.3396, 0.6708], ["Hf", 0.8964, 0.0979, 0.7544], ["O", 0.4815, 0.173, 0.9042], ["N", 0.7758, 0.6127, 0.7807], ["Hf", 0.0181, 0.8366, 0.8802], ["Zr", 0.3809, 0.5309, 0.6962], ["O", 0.2958, 0.6221, 0.9614], ["O", 0.5215, 0.0036, 0.863], ["O", 0.4987, 0.4243, 0.7904], ["Zr", 0.6635, 0.4918, 0.6939], ["Zr", 0.1864, 0.1747, 0.6935], ["O", 0.3012, 0.2891, 0.9038], ["Hf", 0.7083, 0.7387, 0.7532], ["Hf", 0.1333, 0.4548, 0.7588], ["N", 0.2599, 0.1443, 0.7849], ["Zr", 0.8911, 0.3338, 0.6933], ["N", 0.9553, 0.2936, 0.7349], ["Hf", 0.338, 0.9901, 0.9323], ["Hf", 0.1639, 0.6616, 0.933], ["O", 0.8441, 0.4114, 0.7858], ["Hf", 0.6346, 0.9919, 0.6946], ["Zr", 0.8622, 0.8835, 0.695], ["O", 0.5893, 0.345, 0.7302], ["O", 0.3083, 0.1194, 0.6697], ["Zr", 0.4137, 0.2977, 0.7531], ["N", 0.5064, 0.4733, 0.6697], ["N", 0.9874, 0.6923, 0.8423], ["O", 0.2398, 0.6986, 0.8532], ["O", 0.9584, 0.9791, 0.9062], ["N", 0.0282, 0.0547, 0.7262], ["N", 0.3903, 0.8327, 0.9186], ["Zr", 0.6561, 0.2058, 0.8715], ["O", 0.8196, 0.7163, 0.9018], ["O", 0.6219, 0.4821, 0.9021], ["Zr", 0.8691, 0.7751, 0.8151], ["O", 0.1147, 0.6077, 0.7819], ["O", 0.9894, 0.4975, 0.956], ["O", 0.8824, 0.7653, 0.7306], ["O", 0.7476, 0.1393, 0.905], ["N", 0.666, 0.373, 0.9541], ["O", 0.824, 0.1562, 0.6683], ["Zr", 0.9036, 0.295, 0.8187], ["Zr", 0.321, 0.951, 0.6995], ["N", 0.8788, 0.4976, 0.7228], ["N", 0.2392, 0.9704, 0.8404], ["O", 0.0144, 0.0197, 0.6671], ["O", 0.3735, 0.66, 0.6679], ["O", 0.1767, 0.1958, 0.8529], ["N", 0.4176, 0.59, 0.8933], ["O", 0.1281, 0.4951, 0.9052], ["O", 0.8103, 0.1497, 0.9586], ["O", 0.7819, 0.3793, 0.843], ["O", 0.1795, 0.8172, 0.6672], ["Hf", 0.677, 0.4379, 0.8093], ["O", 0.565, 0.237, 0.7825], ["Zr", 0.4327, 0.7982, 0.8723], ["Zr", 0.4768, 0.5824, 0.8111], ["Zr", 0.835, 0.0166, 0.8759], ["N", 0.0596, 0.4019, 0.847], ["O", 0.9924, 0.9937, 0.9612], ["O", 0.0258, 0.2255, 0.9004], ["Zr", 0.3929, 0.0899, 0.8084], ["Hf", 0.1747, 0.7762, 0.819], ["N", 0.6465, 0.8321, 0.9586], ["Hf", 0.8242, 0.8392, 0.9384], ["N", 0.1358, 0.8119, 0.7266], ["O", 0.5079, 0.0359, 0.9609], ["O", 0.8615, 0.9061, 0.782]]}, "definitions": "The barrier for holes is the channel's valence edge less the insulator's, and that for electrons is the insulator's conduction edge less the channel's. By our own rule, the glass's valence edge passes over one filled level for every 20 anions, which in oxides usually puts it 0.2 to 0.7 eV under the highest, and with nitrogen can put it further. Its conduction edge passes over up to as many empty levels that are spread over fewer than ten atoms.", "run_times": ["r²SCAN and HSE06 on the channel's crystal (4 atoms): 11 s on 16 vCPUs (Intel Xeon).", "melt, quench and vibrations of the glass with PET-MAD, 6 runs (104 atoms): 1,840 to 3,046 s each on 4 vCPUs (AMD EPYC).", "r²SCAN relaxation of the glass in the DFT code, 6 runs (104 atoms): 248 to 1,018 s each on 16 vCPUs (Intel Xeon).", "levels of the glass in the DFT code, once with HSE06 and twice with dielectric-dependent PBE0, 6 runs (104 atoms): 419 to 1,537 s each on 16 vCPUs (Intel Xeon).", "melt and quench of the insulator on the channel with PET-MAD, 10 runs (285 atoms): 787 to 1,950 s each on 16 vCPUs (AMD EPYC).", "r²SCAN relaxation of the stack in the DFT code, 10 runs (375 atoms): 430 to 2,099 s each on 16 vCPUs (Intel Xeon)."]}